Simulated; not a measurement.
{"formula": "Tl3In3CrBr8", "space_group": "C2/m", "property": "electric field gradients and quadrupole couplings", "method": {"name": "r²SCAN+U+rVV10 (U = 1 eV on Cr)", "program": "dft", "known_error": "In our tests on 74 crystals, none a known magnet or with a U, 83 quadrupole couplings lay typically 10% from the measured ones, but small ones can be far off, and in four salts with nearly degenerate d orbitals Fe's Mössbauer splittings were mostly 1.6 to 3 times too large."}, "notes": ["The gradients are for atoms at rest. Vzz is the tensor's principal value of largest size. A coupling is the size of eQVzz/h, for the isotope's tabulated quadrupole moment Q (Stone, IAEA, INDC(NDS)-0833, 2021). A site's number counts its element's sites in the structure's order.", "Spin–orbit coupling is left out, which can move the gradients at and beside Tl and In. In our tests it moved some heavy elements' by next to nothing, and Bi's in Bi₂Se₃ by over half.", "We haven't compared a gradient at Tl1 and Tl2 with measurement, so the known error doesn't cover it.", "The gradients are those of the magnetic state, whose order, uneven filling of the orbitals or slight distortion can give a site a gradient or an asymmetry that the structure's symmetry forbids. Where it makes a site's atoms differ, the largest is given. An NQR line leaves out the hyperfine field of that order, which would split it.", "The remaining notes are on the crystal's structure and ground state.", "In our tests on five chlorides and bromides, the gap in r²SCAN with a U was up to 1.5 eV too narrow.", "r²SCAN+U+rVV10 can choose the wrong magnetic order, or give one to a crystal that really has none.", "With a U, an order of the d orbitals can distort a crystal far more than it really does."], "caution": "The crystal's structure or ground state is in some doubt; see the notes after the results.", "values": {"sites": {"Tl1": {"Vzz_1e21_V_per_m2": 9.75, "asymmetry": 0.21}, "Tl2": {"Vzz_1e21_V_per_m2": 7.4, "asymmetry": 0.64}, "In1": {"Vzz_1e21_V_per_m2": 3.84, "asymmetry": 0.13, "isotope": "115In", "quadrupole_coupling_size_MHz": 71.8, "highest_NQR_line_MHz": 11.9}, "In2": {"Vzz_1e21_V_per_m2": 3.1, "asymmetry": 0.7, "isotope": "115In", "quadrupole_coupling_size_MHz": 57.9, "highest_NQR_line_MHz": 9.25}, "Cr": {"Vzz_1e21_V_per_m2": -7.29, "asymmetry": 0.01, "isotope": "53Cr", "quadrupole_coupling_size_MHz": 26.5, "highest_NQR_line_MHz": 13.2}, "Br1": {"Vzz_1e21_V_per_m2": -2.09, "asymmetry": 0.05, "Vzz_axis": "towards a neighbouring Cr", "isotope": "79Br", "quadrupole_coupling_size_MHz": 15.6, "highest_NQR_line_MHz": 7.81}, "Br2": {"Vzz_1e21_V_per_m2": 1.25, "asymmetry": 0.11, "Vzz_axis": "along its bonds to In and Tl", "isotope": "79Br", "quadrupole_coupling_size_MHz": 9.37, "highest_NQR_line_MHz": 4.69}, "Br3": {"Vzz_1e21_V_per_m2": 10.5, "asymmetry": 0.03, "Vzz_axis": "towards a neighbouring Cr", "isotope": "79Br", "quadrupole_coupling_size_MHz": 78.5, "highest_NQR_line_MHz": 39.2}}}, "structure": {"cell": {"a": 15.941, "b": 9.17, "c": 9.192, "beta": 125.2}, "sites": [["Tl", "2a", 0, 0, 0], ["Tl", "4f", 0.25, 0.25, 0.5], ["In", "2d", 0, 0.5, 0.5], ["In", "4e", 0.25, 0.25, 0], ["Cr", "2c", 0, 0, 0.5], ["Br", "4i", 0.2326, 0, 0.7351], ["Br", "4i", 0.2511, 0, 0.2493], ["Br", "8j", 0.0003, 0.2003, 0.6996]], "relaxed_in": "r²SCAN+U+rVV10 (U = 1 eV on Cr)", "starting_structure": "a calculated one from the Alexandria database"}, "ground_state": {"method": "r²SCAN+U+rVV10", "program": "dft", "energy_above_hull_meV_per_atom": 80, "magnetic_order": "antiferromagnetic", "kind_of_order_is_decided_in_this_method": false}, "notes_on_the_results": {"notes": ["By Löwdin's projections, Br1's p orbital along the axis of Vzz holds 1.88 electrons, and the two across it 1.78 each on average; Br2's p orbital along the axis of Vzz holds 1.77 electrons, and the two across it 1.78 each on average; Br3's p orbital along the axis of Vzz holds 1.77 electrons, and the two across it 1.81 each on average. These counts move charge from anions to cations, so they compare only between sites with like neighbours, and to about 0.03 electron. In our tests an imbalance of under 0.2 electron followed the gradient poorly.", "The remaining notes are on the crystal's structure and ground state.", "The crystal's relaxation began in space group R-3m with 15 atoms in the primitive cell, and didn't keep that symmetry.", "The magnetic order is undecided, since the lowest states are too close to rank with confidence. The spins lie 9.2 Å or more apart and hardly couple, so they would be paramagnetic at all but the lowest temperatures.", "The gap depends on the order: in r²SCAN+U+rVV10 and on the same k-points, another state, with a net moment of 4.0 μB per formula unit, has a gap that is 0.20 eV narrower.", "The electrons with a U may settle in several states, and this is the lowest that a search found in this cell."]}, "run_times": {"this_property": ["r²SCAN+U+rVV10 single point with electric field gradients (30 atoms, 32 k-points, spin-polarised): 2.7 min on 16 vCPUs (Intel Xeon).", "r²SCAN+U+rVV10 single point (30 atoms, 32 k-points, spin-polarised): 3.7 min on 16 vCPUs (Intel Xeon).", "Together these used 1.7 vCPU-hours."]}}